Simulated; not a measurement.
{"formula": "Ba3(PO4)2", "space_group": "R-3m", "property": "lattice thermal conductivity", "of": {"temperature_K": 600}, "method": {"name": "the phonons' Boltzmann equation with three-phonon, four-phonon and isotope scattering, and wave-like tunnelling between branches, on forces from r²SCAN", "program": "The DFT code, phono3py 4.13 and FourPhonon 1.3, with our own scripts for the force constants", "known_error": "In our test of r²SCAN near 300 K on 7 crystals with such strongly damped phonons, it was typically a factor of 1.4 from the measured value, and mostly too low."}, "notes": ["The conductivity is a mean over directions, for the perfect lattice as it is at 0 K, whether or not that survives to this temperature.", "The force constants were fitted to the forces in 88 randomly displaced supercells, with Born charges found by perturbation theory with r²SCAN.", "The strongest bonds set the cubic forces' share, which says little of a loosely held atom.", "The carriers' medians are weighted by the heat that each mode carries, and that of the free path needn't be the product of the other two. These medians follow whichever modes still carry the heat, so more scattering can raise them.", "Branches are counted from the lowest at each wavevector.", "The phonons' mesh has 729 wavevectors, and a listed mode's share of the heat is that of all its equivalent wavevectors together. The modes nearest Γ also stand for the longer waves that the mesh misses, so their shares, and those of the lowest frequencies, depend on the mesh. The four-phonon rates are sampled at random, so the lifetime and share of a mode that is scattered mostly that way can be far off.", "Tunnelling between branches is in the conductivity, and is left out of the shares of the heat and of the medians.", "The grains' walls are taken to scatter every phonon. The values by axis within one grain have the bulk crystal's tunnelling.", "An element's sites are numbered in the order in which the structure lists them.", "Wavevectors q are in the reciprocal axes of the conventional cell.", "The remaining notes are on the crystal's structure and ground state.", "The gap in r²SCAN is typically 20 to 30% too narrow, by our tests."], "caution": "Some of these results are doubtful; see the notes after them.", "values": {"conductivity_W_per_m_K": 1.0, "conductivity_by_axis_W_per_m_K": {"a": 0.99, "b": 0.99, "c": 1.1}, "isotopically_pure_conductivity_W_per_m_K": 1.0, "conductivity_in_100_nm_grains_W_per_m_K": 0.96, "conductivity_by_axis_within_one_100_nm_grain_W_per_m_K": {"a": 0.91, "b": 0.91, "c": 1.1}, "frequency_below_which_heat_is_carried_in_100_nm_grains_cm-1": {"50%": 56, "90%": 244}, "percent_of_heat_by_the_lowest_three_branches_in_100_nm_grains": 56, "lattice_thermal_diffusivity_mm2_per_s": 0.42, "isochoric_heat_capacity_MJ_per_m3_K": 2.5, "heat_carriers": {"median_free_path_nm": 4.8, "median_speed_km_per_s": 2.4, "median_lifetime_ps": 2.4, "percent_of_heat_capacity_that_carries_half_the_heat": 0.75}, "frequency_below_which_heat_is_carried_cm-1": {"50%": 47, "90%": 218}, "percent_of_heat_by_frequency_cm-1": {"0 to 100": 74, "100 to 200": 15, "200 to 300": 2, "300 to 400": 0, "400 to 500": 2, "500 to 600": 3, "over 600": 3}, "percent_of_heat_by_branch": {"1": 17, "2": 27, "3": 17, "4": 2, "5": 6, "6": 6, "7 to 39": 25}, "modes_that_carry_the_most_heat": [{"branch": 3, "at": "q = (1/9, 0, 0)", "equivalent_wavevectors": 6, "frequency_cm-1": 37, "speed_km_per_s": 4.8, "lifetime_ps": 5.4, "percent_of_heat": 6.3}, {"branch": 2, "at": "q = (1/9, 0, 0)", "equivalent_wavevectors": 6, "frequency_cm-1": 21, "speed_km_per_s": 2.9, "lifetime_ps": 12, "percent_of_heat": 5.0}, {"branch": 2, "at": "q = (1/9, 0, 1/3)", "equivalent_wavevectors": 6, "frequency_cm-1": 28, "speed_km_per_s": 2.9, "lifetime_ps": 10, "percent_of_heat": 3.5}, {"branch": 3, "at": "q = (1/9, 0, 1/3)", "equivalent_wavevectors": 6, "frequency_cm-1": 43, "speed_km_per_s": 4.4, "lifetime_ps": 4.0, "percent_of_heat": 3.2}, {"branch": 2, "at": "q = (0, 1/9, 1/3)", "equivalent_wavevectors": 6, "frequency_cm-1": 26, "speed_km_per_s": 2.7, "lifetime_ps": 10, "percent_of_heat": 3.1}, {"branch": 1, "at": "q = (1/9, 0, 0)", "equivalent_wavevectors": 6, "frequency_cm-1": 19, "speed_km_per_s": 2.5, "lifetime_ps": 8.2, "percent_of_heat": 2.6}, {"branch": 3, "at": "q = (0, 1/9, 1/3)", "equivalent_wavevectors": 6, "frequency_cm-1": 48, "speed_km_per_s": 4.8, "lifetime_ps": 2.8, "percent_of_heat": 2.6}, {"branch": 1, "at": "q = (1/9, 0, 1/3)", "equivalent_wavevectors": 6, "frequency_cm-1": 27, "speed_km_per_s": 2.8, "lifetime_ps": 7.0, "percent_of_heat": 2.2}], "heat_capacity_weighted_anharmonic_linewidth_percent_of_frequency": 6.9, "that_linewidth_without_four_phonon_scattering_percent": 3.6, "cubic_forces_at_classical_thermal_displacements_percent_of_harmonic": 21, "four_phonon_percent_of_heat_carrying_phonons_scattering": 29, "tunnelling_percent_of_conductivity": 33}, "structure": {"cell": {"a": 5.613, "c": 21.063}, "sites": [["Ba", "3a", 0, 0, 0], ["Ba", "6c", 0, 0, 0.2088], ["P", "6c", 0, 0, 0.4075], ["O", "6c", 0, 0, 0.3345], ["O", "18h", 0.1501, 0.8499, 0.5674]], "relaxed_in": "r²SCAN", "starting_structure": "a measured one from the Crystallography Open Database"}, "ground_state": {"method": "r²SCAN", "program": "dft", "energy_above_hull_meV_per_atom": 0, "magnetic_order": "none"}, "notes_on_the_results": {"notes": ["The conductivity would be 42% higher without four-phonon scattering, and unchanged in the relaxation-time approximation.", "Our own correction for the longest sound waves, which phono3py's mesh samples poorly, gives 9% of the conductivity.", "Tunnelling isn't calculated again for the mean values without four-phonon scattering, with one isotope of each element and in grains, but is held at 0.34 W/(m K).", "By the fitted force constants, the lowest optical mode at Γ is 67 cm⁻¹, moving the atoms mostly perpendicular to c, with 74% of its kinetic energy on Ba (65% on Ba1) and 24% on O (18% on O1); and the lowest mode of the waves that double the cell, at q = (0, 0, 3/2), is 54 cm⁻¹, moving the atoms mostly perpendicular to c, with 90% of its kinetic energy on Ba (84% on Ba1).", "At 600 K its phonons are strongly damped. Heat then also shifts their frequencies, which is left out, and can change the value by a third or more.", "A separate calculation of its harmonic spectrum, by frozen waves, found no imaginary mode at its own wavevectors."]}, "run_times": {"this_property": ["Drawing of randomly displaced supercells: 2 s on 4 vCPUs (AMD EPYC).", "r²SCAN single point, 42 runs: from 9 s (52 atoms, 6 k-points) to 26 s (65 atoms, 4 k-points) on 4 vCPUs (AMD EPYC), summing to 13 min.", "r²SCAN single point, 50 runs: from 7 s (52 atoms, 2×2×2 k-mesh) to 17 s (65 atoms, 12 k-points) on 16 vCPUs (AMD EPYC), summing to 9.2 min.", "r²SCAN DFPT permittivity and Born charges with their ground state (13 atoms, 4×4×4 k-mesh, further k-points of its own for the field's response): 9 s on 16 vCPUs (AMD EPYC).", "phono3py and FourPhonon, phonon Boltzmann transport with three-phonon scattering and randomly sampled four-phonon processes, after a fit of force constants to given forces (13 atoms, 729 three-phonon q-points): 4.1 min on 16 vCPUs (Intel Xeon).", "Together these used 4.4 vCPU-hours."]}}